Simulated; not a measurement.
{"formula": "MgZnTe2", "space_group": "Pmn2_1", "property": "band gap", "method": {"name": "HSE06, without phonons or spin–orbit coupling, but for the values that name the coupling", "program": "dft", "known_error": "In our tests on 150 semiconductors to which it gave 1 to 4 eV, HSE06 missed the measured gap by 0.3 eV on average, and was up to about 1 eV too narrow in ionic ones."}, "notes": ["The change that spin–orbit coupling makes to the gap is from HSE06 made self-consistent with it.", "In our tests on 16 gaps under 4 eV, HSE06 with the coupling was 0.2 eV narrower than measured on average, and it can be 1 eV narrower in an ionic crystal."], "structure": {"cell": {"a": 4.408, "b": 8.892, "c": 6.26}, "sites": [["Mg", "2a", 0, 0.1315, 0], ["Zn", "2a", 0, 0.6169, 0.0024], ["Te", "2a", 0, 0.3843, 0.2641], ["Te", "2a", 0, 0.8656, 0.2341]], "relaxed_in": "r²SCAN+rVV10", "starting_structure": "a calculated one from the Alexandria database"}, "values": {"band_gap_eV": 2.7, "gap_type": "direct", "valence_top_at": "Γ", "conduction_bottom_at": "Γ", "least_direct_gap_eV": 2.7, "band_gap_with_spin_orbit_eV": 2.42, "least_direct_gap_with_spin_orbit_eV": 2.42}, "ground_state": {"method": "r²SCAN+rVV10", "program": "dft", "energy_above_hull_meV_per_atom": 15, "band_gap_eV": 2.32, "band_gap_with_spin_orbit_eV": 2.07, "magnetic_order": "none"}, "run_times": {"this_property": ["HSE06 single point with band energies (8 atoms, 54 k-points, bands at 4 k-points): 23 s on 16 vCPUs (AMD EPYC).", "HSE06 single point (8 atoms, 16 k-points): 9 s on 16 vCPUs (AMD EPYC).", "HSE06+SOC single point (8 atoms, 16 k-points): 47 s on 16 vCPUs (AMD EPYC).", "Together these used 21 vCPU-minutes."]}}